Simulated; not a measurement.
{"film": "amorphous HfO₂", "gas": "He", "method": "Plane-wave PAW DFT in VASP 6.6.1, at Γ, in fixed periodic cells with one neutral molecule or atom of the gas. The learned potential PET-MAD-S 1.6, with D3, proposed the sites and paths, and chose the optimiser's steps. Any structure here was then relaxed on r²SCAN+rVV10's own forces, with a cutoff of 400 eV and VASP's standard PAW datasets for most non-metals. Those settings also gave the vibrations, and leave multiple bonds such as N₂'s about 1% too long. Energies are single points at those structures, with more accurate datasets and a cutoff of 600 eV, in r²SCAN+rVV10, rev-vdW-DF2, PBE0-D3(BJ) and r²SCAN. The last lacks long-range dispersion, and any of them may prefer another site or path than the first's. Spin is assumed to be absent. Energies have no zero-point or thermal term, unless they say so.", "cells": "The film is modelled by 6 periodic cells, with no surface, which were chosen from 12 for a low energy and a wide gap. First the learned potential PET-MAD-S 1.6 quenched them from the melt at a median of about 70 K/ps, with springs to keep hot anions from pairing. r²SCAN, in an earlier build of our DFT code, then aged each by keeping whichever of over 100 local disturbances lowered it, and r²SCAN+rVV10 relaxed it to zero stress. This case tried 5 of them, with their atoms relaxed again in VASP.", "check_against_measurements": "This case has no verdict of its own. r²SCAN+rVV10's medians, with zero-point energy, were compared with measurements by marks that were set beforehand. Plain, melt-quenched amorphous SiO₂ passes, against silica glass. For He, Ne, H₂, O₂, Ar and N₂ the barriers to diffusion are off by 0.11 eV (14%) on average, and the permeabilities, at 200 to 1,000 °C, by a factor of 5. With Kr too, the permeabilities' activation energies are off by 0.16 eV (19%). Ar's barriers are too high, and O₂'s and N₂'s too low. SiO₂ of ordinary density that was built by bond switching is too open: its permeabilities are about 30 times too high, and their activation energies just miss their mark of 25%. A looser set of four barriers to diffusion, whose real films may differ from these cells, is off by 44%, and misses its mark of 35%. He's in amorphous ZrSiO₄ is within 1%, and water's is too low by under 10% in SiO₂ and by about a quarter in porous SiCOH, but H₂'s in hydrogenated carbon is six times too high. Against membranes that probably have pores or defects, with no mark, the activation energies of He and H₂ in SiC:H are six to eight times too high, and in the most methylated SiCOH, He's is about 20% too high and CO₂'s a third of the measured one. So a deposited film may pass a gas far more easily than these cells do.", "known_errors": "These are of the barrier to permeation in r²SCAN+rVV10, with percentages of the values' mean size. A case's cells scatter by 0.42 eV (37%) on average, as a standard deviation, so a median of five is itself rough. In cells of 22 films, nearly all of light elements, eight k-points or single points in a second code (our DFT code) each moved it by under 0.01 eV (under 1%) on average. Relaxing at the final settings moved it by 0.02 eV (1%), mostly through one cell that fell by a fifth. In the learned potential, eight copies of the cell with one molecule lowered it by 0.04 eV (3%) on average, and by up to 0.12 eV, in the 20 that converged. A harder search from another seed gave the same value, to 0.03 eV, in 24 of 28 cells, a lower one in two, a higher one in one, and no path in one. ", "film_alone": {"atoms_in_a_cell": {"Hf": 36, "O": 72}, "density_g_per_cm3": 9.67, "median_gap_at_Γ_eV": {"r²SCAN+rVV10": 4.43, "rev-vdW-DF2": 3.94, "PBE0-D3(BJ)": 6.33, "r²SCAN": 4.45}}, "definitions": "A cell's path is the lowest that was found on which the gas can go on without end, in any one direction, through the periodic film. A window is a narrow place between two voids, and a top is a maximum of the energy along a path. The barrier to permeation is the highest top's energy minus the free gas's, and is negative where the whole path lies below that. The barrier to diffusion is that top's energy minus the cell's lowest site's, for a gas that has come to equilibrium among the sites. The gas has to stay whole, with no new covalent bond, though it may bind to a metal's ion, and H₂O, NH₃, HF and H₂ to any cation. Nothing here includes pinholes, cracks, grain boundaries, pores wider than a cell or transport after a reaction, any of which can carry far more in a real film. The potential searched the windows, dropping any hop in which the gas reacts, and it alone shows that a path joins up. DFT converged those of its tops that could be the highest, and their rivals, and then relaxed to both sides of the highest. A ring is a loop of the film's bonds at that top. The gas is followed in straight lines from the top to the minima on both sides, and may cross the smallest ring well before or after the top, which counts only if that ring is still whole. A larger ring is also named if one was found around the gas at the top. A top's lowest vibration is taken for the one along the path, and is left out. The gas's vibrations are harmonic, with the film held. One whose force constant is negative or under 0.05 eV/Å² is listed as soft, and is raised to that wherever it's used. The film's strain energy is that of its atoms as they stand, with the gas taken away, minus the relaxed film's. Two of the film's atoms count as bonded up to 0.33 Å beyond their covalent radii's sum, but not a metal to a metal, Si or Ge, nor two cations that only share an edge. A bond is listed as broken or made only if their distance also changes by more than 0.5 Å.", "cells_with_a_value": 5, "median_barrier_to_permeation_eV": {"r²SCAN+rVV10": 1.97, "rev-vdW-DF2": 2.14, "PBE0-D3(BJ)": 1.85, "r²SCAN": 2.01}, "methods_with_dispersion_agree_on_that": {"on_the_sign": true, "spread_eV": 0.29, "as_a_percent_of_r²SCAN+rVV10's": 15}, "median_barrier_to_diffusion_eV": {"r²SCAN+rVV10": 1.59, "rev-vdW-DF2": 1.57, "PBE0-D3(BJ)": 1.58, "r²SCAN": 1.59}, "r²SCAN+rVV10's_medians_with_the_gas's_zero-point_energy_eV": {"permeation": 2.05, "diffusion": 1.62}, "rough_permeability": {"about": "By transition-state theory at each cell's highest top alone: (kT/h) × (q_top/q_gas) × exp(−E/kT) × L²/(3V) ÷ RT. E is the barrier to permeation with no zero-point energy, L the path's repeat and V the cell's volume. q_top is the partition function of the gas's vibrations there, less the lowest, and q_gas the free ideal gas's in a unit volume, both from the bottoms of their wells. Every method takes r²SCAN+rVV10's vibrations. For a dilute gas, the flux through a film is this times the difference in pressure, divided by the thickness. It leaves out other paths and tops, tunnelling, the film's own motion and any change in the film on heating. It's therefore uncertain by a power of ten at best, and by many where the barrier is high, the film is cold or the cells differ.", "median_log10_of_mol_per_m_s_Pa": {"25 °C": {"r²SCAN+rVV10": -47.5, "rev-vdW-DF2": -50.4, "PBE0-D3(BJ)": -45.5, "r²SCAN": -48.3}, "200 °C": {"r²SCAN+rVV10": -34.9, "rev-vdW-DF2": -36.7, "PBE0-D3(BJ)": -33.7, "r²SCAN": -35.4}, "400 °C": {"r²SCAN+rVV10": -28.6, "rev-vdW-DF2": -29.8, "PBE0-D3(BJ)": -27.7, "r²SCAN": -28.9}}, "r²SCAN+rVV10's_in_each_cell": {"25 °C": [-52.5, -51.3, -39.1, -47.5, -35.5], "200 °C": [-38.0, -37.3, -29.7, -34.9, -27.3], "400 °C": [-30.8, -30.2, -24.9, -28.6, -23.1]}}, "by_cell": {"cell 1": {"search": "The potential tried 74 windows and relaxed 33 hops among 26 sites, in 16,375 force calls. The path repeats after 11.1 Å. DFT was run at 2 of its 4 tops, and at 3 of rival paths.", "highest_top": {"energy_above_the_free_gas_eV": {"r²SCAN+rVV10": 2.25, "rev-vdW-DF2": 2.36, "PBE0-D3(BJ)": 2.18, "r²SCAN": 2.31}, "r²SCAN+rVV10": {"it_is": "a converged saddle", "zero-point_energy_above_the_free_gas's_eV": 0.09, "gas's_wavenumbers_per_cm": [480, 910], "nearest_contacts_Å": "He···O 1.94, He···O 1.99, He···Hf 2.13, He···O 2.19, He···O 2.41, He···Hf 2.46", "gas's_Bader_charge": -0.04, "from_its_centre_to_the_untouched_film's_nearest_atom_Å": 1.38, "film's_largest_move_Å": "O 0.69", "film's_strain_energy_eV": 0.89, "film's_bonds_changed": {"broken": {"Hf–O": 1}}, "film's_atoms_within_4_Å_of_that_centre": "O -1.51 -1.15 -0.40; O 1.17 1.29 0.95; Hf -0.86 1.32 1.44; O 1.01 -0.44 -1.89; O -1.70 1.65 -0.44; Hf 2.40 0.22 -0.47; O 1.84 -1.67 0.17; Hf 0.25 -2.24 -1.09; O -1.88 -0.10 2.32; Hf -2.84 0.00 -1.23; O -0.71 -3.07 0.71; O -1.63 0.59 -2.74; Hf -2.43 -2.02 1.36; Hf -0.94 2.56 -2.24; O 1.21 -2.29 2.62; O -0.89 -2.22 -2.92; O -0.13 2.14 3.12; O 0.86 3.41 -1.45; O -1.94 2.99 1.66; O 3.05 0.82 -2.36; Hf 1.94 2.38 2.47"}}, "barrier_to_diffusion_eV": {"r²SCAN+rVV10": 1.86, "rev-vdW-DF2": 1.9, "PBE0-D3(BJ)": 1.79, "r²SCAN": 1.85}, "the_step_across_that_top_in_r²SCAN+rVV10": {"gas's_move_Å": 4.5, "film's_largest_move_Å": 0.1, "smallest_ring_found_that_the_gas_passes_through": "Hf₄O₄", "top_above_the_minima_on_its_two_sides,_at_the_relaxations'_settings_eV": [1.87, 1.46]}}, "cell 2": {"search": "The potential tried 73 windows and relaxed 70 hops among 46 sites, in 28,095 force calls. The path repeats after 15.0 Å. DFT was run at 2 of its 13 tops, and at 4 of rival paths.", "highest_top": {"energy_above_the_free_gas_eV": {"r²SCAN+rVV10": 2.18, "rev-vdW-DF2": 2.25, "PBE0-D3(BJ)": 2.16, "r²SCAN": 2.25}, "r²SCAN+rVV10": {"it_is": "a converged saddle", "zero-point_energy_above_the_free_gas's_eV": 0.1, "gas's_wavenumbers_per_cm": [740, 870], "nearest_contacts_Å": "He···O 1.94, He···O 1.97, He···O 1.98, He···O 2.17, He···Hf 2.21, He···Hf 2.23", "gas's_Bader_charge": -0.04, "from_its_centre_to_the_untouched_film's_nearest_atom_Å": 1.62, "film's_largest_move_Å": "O 0.38", "film's_strain_energy_eV": 0.57, "film's_bonds_changed": "none", "film's_atoms_within_4_Å_of_that_centre": "O -0.35 -0.66 -1.79; O -1.62 -0.71 0.88; O 1.42 1.30 0.48; O 0.80 -0.88 1.82; Hf 0.58 1.25 -1.73; Hf -0.22 1.01 1.97; O -1.74 2.03 0.90; O 2.52 -1.13 -0.67; Hf -2.30 -1.54 -0.93; O -1.81 1.72 -1.59; Hf 2.70 -0.30 1.18; Hf -0.53 -2.49 1.60; O 0.25 -3.17 -0.19; Hf -3.28 0.69 1.31; O 0.58 2.85 2.24; O -1.98 0.86 3.07; O 2.03 1.00 -3.01; O 0.43 3.27 -1.83; Hf 2.10 -3.05 -0.97; O -2.14 -3.15 0.41; Hf -0.22 -1.81 -3.41; O 0.62 0.64 3.77; O -3.88 -0.40 -0.33; O -0.39 1.59 -3.64"}}, "barrier_to_diffusion_eV": {"r²SCAN+rVV10": 1.59, "rev-vdW-DF2": 1.57, "PBE0-D3(BJ)": 1.58, "r²SCAN": 1.59}, "the_step_across_that_top_in_r²SCAN+rVV10": {"gas's_move_Å": 2.6, "film's_largest_move_Å": 0.4, "smallest_ring_found_that_the_gas_passes_through": "Hf₃O₃", "top_above_the_minima_on_its_two_sides,_at_the_relaxations'_settings_eV": [0.8, 0.65]}}, "cell 3": {"search": "The potential tried 71 windows and relaxed 13 hops among 24 sites, in 9,069 force calls. The path repeats after 10.9 Å. DFT was run at 3 of its 6 tops, and at 0 of rival paths.", "highest_top": {"energy_above_the_free_gas_eV": {"r²SCAN+rVV10": 1.46, "rev-vdW-DF2": 1.58, "PBE0-D3(BJ)": 1.43, "r²SCAN": 1.52}, "r²SCAN+rVV10": {"it_is": "the highest of a few structures that were relaxed across the path, as no saddle converged near the proposed one", "zero-point_energy_above_the_free_gas's_eV": 0.08, "gas's_wavenumbers_per_cm": [620, 700], "nearest_contacts_Å": "He···O 2.09, He···Hf 2.13, He···O 2.14, He···O 2.15, He···O 2.17, He···Hf 2.21", "gas's_Bader_charge": -0.05, "from_its_centre_to_the_untouched_film's_nearest_atom_Å": 1.89, "film's_largest_move_Å": "O 0.22", "film's_strain_energy_eV": 0.24, "film's_bonds_changed": "none", "film's_atoms_within_4_Å_of_that_centre": "O -0.81 -0.63 1.83; Hf 0.54 -0.81 -1.90; O 0.19 -2.10 -0.31; O -1.01 0.51 -1.83; O 1.29 1.74 0.15; Hf -0.18 1.42 1.68; O 1.45 0.09 2.27; Hf 0.92 -1.88 1.77; Hf 0.06 2.44 -1.49; O -2.19 1.44 1.46; O 1.42 0.97 -2.46; O 2.51 -1.03 -1.53; O -0.69 3.28 0.50; Hf -2.78 -0.82 1.93; O -3.50 -0.90 0.00; O 2.69 -2.33 0.80; O -1.98 2.92 -1.63; Hf -2.92 1.22 -2.34"}}, "barrier_to_diffusion_eV": {"r²SCAN+rVV10": 1.39, "rev-vdW-DF2": 1.48, "PBE0-D3(BJ)": 1.36, "r²SCAN": 1.38}, "the_step_across_that_top_in_r²SCAN+rVV10": {"gas's_move_Å": 5.4, "film's_largest_move_Å": 0.3, "smallest_ring_found_that_the_gas_passes_through": "Hf₄O₄", "top_above_the_minima_on_its_two_sides,_at_the_relaxations'_settings_eV": [0.83, 0.82]}}, "cell 4": {"search": "The potential tried 74 windows and relaxed 36 hops among 37 sites, in 16,723 force calls. The path repeats after 11.1 Å. DFT was run at 2 of its 4 tops, and at 9 of rival paths.", "highest_top": {"energy_above_the_free_gas_eV": {"r²SCAN+rVV10": 1.97, "rev-vdW-DF2": 2.14, "PBE0-D3(BJ)": 1.85, "r²SCAN": 2.01}, "r²SCAN+rVV10": {"it_is": "a converged saddle", "zero-point_energy_above_the_free_gas's_eV": 0.08, "gas's_wavenumbers_per_cm": [480, 750], "nearest_contacts_Å": "He···Hf 2.06, He···O 2.15, He···O 2.17, He···Hf 2.22, He···O 2.25, He···O 2.43", "gas's_Bader_charge": -0.04, "from_its_centre_to_the_untouched_film's_nearest_atom_Å": 1.2, "film's_largest_move_Å": "O 1.08", "film's_strain_energy_eV": 1.08, "film's_bonds_changed": {"broken": {"Hf–O": 2}}, "film's_atoms_within_4_Å_of_that_centre": "Hf 1.41 0.18 1.49; O -1.00 1.76 -0.70; O 0.87 -1.71 1.02; Hf -1.51 -0.08 -1.63; O 0.12 -1.32 -1.82; O -2.41 0.16 0.23; O -0.23 1.37 2.13; O 2.55 -0.51 -0.33; O 1.91 1.98 0.39; Hf 1.60 -2.41 -0.87; Hf -1.89 2.10 1.16; O -1.87 -2.45 0.60; Hf 0.44 3.07 -0.87; O -0.89 1.07 -3.15; O 1.65 2.17 -2.24; Hf -2.85 -1.09 1.90; O 1.10 -0.07 3.48; Hf -0.23 -3.24 1.80; Hf 3.29 1.11 -1.55; O -0.53 3.72 0.87; O -1.24 -1.93 3.14; O -2.92 0.90 2.48; O -2.21 -1.66 -2.81; O 3.24 0.38 2.25"}}, "barrier_to_diffusion_eV": {"r²SCAN+rVV10": 1.78, "rev-vdW-DF2": 1.9, "PBE0-D3(BJ)": 1.65, "r²SCAN": 1.76}, "the_step_across_that_top_in_r²SCAN+rVV10": {"gas's_move_Å": 4.1, "film's_largest_move_Å": 0.2, "smallest_ring_found_that_the_gas_passes_through": "Hf₄O₄", "top_above_the_minima_on_its_two_sides,_at_the_relaxations'_settings_eV": [1.05, 0.74]}}, "cell 5": {"search": "The potential tried 71 windows and relaxed 39 hops among 42 sites, in 15,173 force calls. The path repeats after 11.1 Å. DFT was run at 1 of its 4 tops, and at 0 of rival paths.", "highest_top": {"energy_above_the_free_gas_eV": {"r²SCAN+rVV10": 1.27, "rev-vdW-DF2": 1.41, "PBE0-D3(BJ)": 1.18, "r²SCAN": 1.31}, "r²SCAN+rVV10": {"it_is": "a converged saddle", "zero-point_energy_above_the_free_gas's_eV": 0.07, "gas's_wavenumbers_per_cm": [240, 970], "nearest_contacts_Å": "He···Hf 1.95, He···O 1.95, He···O 2.34, He···O 2.57, He···O 2.57, He···O 2.58", "gas's_Bader_charge": -0.02, "from_its_centre_to_the_untouched_film's_nearest_atom_Å": 0.93, "film's_largest_move_Å": "O 1.38", "film's_strain_energy_eV": 0.55, "film's_bonds_changed": {"broken": {"Hf–O": 3}, "made": {"Hf–O": 4}}, "film's_atoms_within_4_Å_of_that_centre": "Hf 1.19 -1.20 0.98; O -1.24 1.35 -0.67; O 1.75 -1.20 -0.99; O 1.43 0.53 2.07; O -0.65 -1.01 -2.28; O -0.39 -2.55 0.17; O -0.39 -1.15 2.41; O 1.29 1.35 -2.11; Hf -2.29 0.09 -1.82; Hf -1.73 2.39 0.99; Hf 1.29 -0.42 -3.06; O -0.02 2.79 1.95; Hf -0.44 -2.98 -1.74; Hf -0.30 2.75 -2.13; O 3.20 -1.09 1.12; O -3.01 -1.74 -0.99; O 1.38 -2.87 1.99; O -2.99 1.05 2.04; O -2.58 -2.18 1.76; Hf 2.07 2.41 2.11; O 2.41 2.97 0.20; O -1.75 1.47 -3.15; O -0.30 3.87 -0.39; Hf -2.24 -0.63 3.18; Hf -0.76 -3.23 2.12"}}, "barrier_to_diffusion_eV": {"r²SCAN+rVV10": 1.05, "rev-vdW-DF2": 1.15, "PBE0-D3(BJ)": 0.97, "r²SCAN": 1.03}, "the_step_across_that_top_in_r²SCAN+rVV10": {"gas's_move_Å": 5.5, "film's_largest_move_Å": 0.4, "smallest_ring_found_that_the_gas_passes_through": "Hf₄O₄", "larger_ring_found_around_the_gas_at_the_top": "Hf₅O₅", "top_above_the_minima_on_its_two_sides,_at_the_relaxations'_settings_eV": [0.62, 0.75]}}}, "run_times": ["r²SCAN+rVV10 relaxation and vibrations of the free gas, in VASP (1 atoms): 45 s on 16 vCPUs (AMD EPYC).", "single points in r²SCAN+rVV10, then rev-vdW-DF2, then r²SCAN, then PBE0-D3(BJ), in VASP, 16 runs (1 to 109 atoms): 185 to 5,020 s each on 16 vCPUs (AMD EPYC, Intel Xeon).", "r²SCAN+rVV10 relaxation of the film alone, in VASP, 9 runs (108 atoms): 237 to 922 s each on 16 vCPUs (AMD EPYC, Intel Xeon).", "the search for sites and paths with the learned potential PET-MAD-S 1.6, 5 runs (109 atoms): 871 to 2,513 s each on 16 vCPUs (AMD EPYC, Intel Xeon).", "r²SCAN+rVV10 relaxation of the gas at a site, in VASP, 16 runs (109 atoms): 228 to 1,259 s each on 16 vCPUs (AMD EPYC, Intel Xeon).", "r²SCAN+rVV10 search for the saddle at a top, in VASP, 26 runs (109 atoms): 413 to 1,798 s each on 16 vCPUs (AMD EPYC, Intel Xeon).", "r²SCAN+rVV10 relaxations from both sides of the highest top, in VASP, 5 runs (109 atoms): 1,795 to 2,518 s each on 16 vCPUs (AMD EPYC, Intel Xeon).", "single points in r²SCAN+rVV10, in VASP, 10 runs (108 atoms): 361 to 747 s each on 16 vCPUs (AMD EPYC, Intel Xeon).", "r²SCAN+rVV10 vibrations of the gas in the held film, in VASP, 10 runs (109 atoms): 391 to 820 s each on 16 vCPUs (AMD EPYC, Intel Xeon)."]}